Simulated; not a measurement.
{"molecule": "ZrClBr", "what": "The cross section and rate for the ionisation of bromochlorozirconium by electrons, with its polarisability, in the gas", "formula": "BrClZr", "about": "Each species is calculated as one molecule in vacuum, in its lowest form found. Molecules are chosen to fill series, and some have never been made.", "series": ["The ions of MClBr, in the gas", "The ions of ZrBrX, in the gas", "The ions of ZrClX, in the gas", "The ions of ZrClₙBr, in the gas", "The ions of ZrCl₂₋ₙBrₙ, in the gas", "The ions of ZrClBrₙ, in the gas"], "method": {"structure": "The lowest form found of the neutral, a triplet, from starts that the learned potential OrbMol-v2 proposed. It was relaxed in ωB97X-D3(BJ), in PySCF.", "cross_section": "The binary-encounter-Bethe (BEB) model of Kim and Rudd (Phys. Rev. A 50, 3954), a formula with no fitted constant, on the binding and kinetic energies of Hartree–Fock orbitals from PySCF 2.15.1. Those are in def2-TZVP. The level with the largest share (100%) of the orbital that ωB97X-D3(BJ)'s ion lacks is moved to ωB97M-V's vertical ionisation energy, as is any that lies above that, and the others keep Hartree–Fock's energies, which are often too deep. The rates depend strongly on those levels, so they're rougher than the peak. It's the total over all the ions that a collision gives, but leaves out excitation followed by autoionisation. Orbitals of like energies are listed together. Atoms beyond Ne have that basis uncontracted, and SBKJC core potentials, after Huo and Kim (Chem. Phys. Lett. 319, 576). Ionisation from those cores is left out.", "on_G₀W₀'s_levels": "The same sum, on ωB97X-D3(BJ)'s orbitals in that basis, with their binding energies from PySCF's G₀W₀ (density-fitted, by analytic continuation), and with no level moved. Each estimates a band of the photoelectron spectrum, without spin–orbit coupling, though beyond about 20 eV a real band often breaks up into satellites. Levels that DFT puts deeper than 40 eV only keep DFT's energies, and are marked so. A level's make-up is Löwdin's, in the free atoms' orbitals. Each spin has levels of its own, which only roughly stand for the ion's multiplets.", "dipole_and_polarisability": "ωB97M-V without its VV10 term, in PySCF, with all electrons in x2c-TZVPPall and diffuse functions. The polarisability is the electronic part alone, from the dipole in small static fields."}, "checks_against_measurements": ["On 1 measured peak cross section of a transition metal's compound, BEB on Hartree–Fock's levels is off by 0.30 Å² (2.0%), but that is too few to judge. BEB on G₀W₀'s levels is off by 9.7%.", "The rates, and the cross sections away from the peak, aren't checked.", "On 23 measured first photoelectron bands of transition metals' compounds (mostly closed shells), G₀W₀ is off by a mean of 0.25 eV (2.6%) and at most 0.7 eV, which passes the limit of 5% that was set beforehand. Their deeper levels aren't checked.", "On 16 measured polarisabilities (of hydrides, halides, three metallocenes and OsO4), ωB97M-V is off by a mean of 0.31 Å³ (3.6%), which passes the limit of 6% that was set beforehand, as do its trends. It had no case like this one, so this counts as unchecked."], "doubts": ["Some of these results are doubtful; see the notes after them."], "vertical_ionisation_energy_eV": {"ωB97M-V": 7.41, "PBE0-D3(BJ)": 7.5, "r²SCAN-D4": 7.54, "B2GP-PLYP-D3(BJ)": 7.47, "CCSD(T)": 7.55}, "Hartree–Fock_orbitals_[binding_eV,kinetic_eV,electrons]": [[8.1, 20.7, 1, "moved to the ionisation energy"], [9.7, 37.8, 1], [11.5, 17.5, 4], [12.1, 21.9, 2], [12.7, 22.1, 4], [13.9, 24.0, 2], [27.4, 14.5, 2], [28.8, 15.7, 2], [40.6, 41.8, 2], [41.5, 39.6, 1], [43.1, 40.4, 3], [68.5, 27.8, 1], [70.1, 27.5, 1]], "BEB_cross_section_Å²": {"8 eV": 0.103, "10 eV": 0.476, "12 eV": 1.03, "15 eV": 3.09, "20 eV": 6.2, "30 eV": 9.59, "50 eV": 11.8, "70 eV": 12.0, "100 eV": 11.3, "200 eV": 8.53, "500 eV": 4.84, "1000 eV": 2.9}, "its_peak": {"eV": 62, "Å²": 12.0}, "BEB_rate_coefficient_for_Maxwellian_electrons_m³_per_s": {"kT = 2 eV": {"value": 7e-16, "with_the_methods'_highest_and_lowest_ionisation_energies": [6.6e-16, 7e-16]}, "kT = 3 eV": {"value": 4.4e-15, "with_the_methods'_highest_and_lowest_ionisation_energies": [4.2e-15, 4.4e-15]}, "kT = 5 eV": {"value": 2.3e-14, "with_the_methods'_highest_and_lowest_ionisation_energies": [2.3e-14, 2.3e-14]}, "kT = 10 eV": {"value": 1e-13, "with_the_methods'_highest_and_lowest_ionisation_energies": [1e-13, 1e-13]}}, "on_G₀W₀'s_levels": {"G₀W₀_levels_[binding_eV,kinetic_eV,electrons,make-up]": [[7.6, 21.7, 1, "51% Zr 5s, 43% Zr 4d"], [8.0, 37.9, 1, "92% Zr 4d"], [11.0, 17.9, 4, "89% Br 4p"], [11.5, 22.2, 2, "60% Br 4p, 36% Cl 3p"], [12.1, 22.4, 4, "82% Cl 3p"], [13.1, 24.0, 2, "62% Cl 3p"], [23.4, 14.8, 2, "87% Br 4s"], [24.4, 15.5, 2, "83% Cl 3s"], [37.1, 40.9, 3, "99% Zr 4p"], [38.3, 40.6, 3, "99% Zr 4p"], [61.4, 27.8, 2, "99% Zr 4s", "DFT's"]], "BEB_cross_section_Å²": {"8 eV": 0.0616, "10 eV": 0.593, "12 eV": 1.4, "15 eV": 3.89, "20 eV": 7.21, "30 eV": 10.9, "50 eV": 13.2, "70 eV": 13.3, "100 eV": 12.4, "200 eV": 9.36, "500 eV": 5.28, "1000 eV": 3.15}, "its_peak": {"eV": 60, "Å²": 13.4}, "BEB_rate_coefficient_for_Maxwellian_electrons_m³_per_s": {"kT = 2 eV": 8.6e-16, "kT = 3 eV": 5.3e-15, "kT = 5 eV": 2.8e-14, "kT = 10 eV": 1.2e-13}, "agreement": "Its first level, at 7.61 eV, is 3% above ωB97M-V's vertical ionisation energy. Its peak is 11% above that on Hartree–Fock's levels, and its rate at kT = 3 eV is 22% above theirs."}, "in_ωB97M-V": {"dipole_moment_D": 1.69, "mean_polarisability_Å³": 14.8}, "atoms_in_ωB97X-D3(BJ)_Å": "Zr 0.000 0.000 0.000; Cl -0.882 -2.173 -0.155; Br 1.792 1.490 0.899", "notes_on_the_results": {"doubts": ["The lowest state of ZrClBr⁺ at the neutral's structure differs from the neutral's by more than one electron's orbital, so a spectrum's first strong band may be another's."]}, "run_times": ["ωB97X-D3(BJ) relaxations of a neutral species, with its vibrations, and its single points in four functionals and with spin–orbit coupling, and its ions at that structure, its Hartree–Fock orbitals and its dipole in small fields, in PySCF (3 atoms): 580 s on 4 vCPUs (AMD EPYC).", "ωB97X-D3(BJ) single points of a neutral and its cation, with the neutral's Hartree–Fock orbitals and G0W0 levels, in PySCF (3 atoms): 51 s on 4 vCPUs (Intel Xeon)."]}